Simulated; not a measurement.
{"formula": "ScHfAs2", "space_group": "R-3m", "property": "plasma frequency and Fermi velocity", "method": {"name": "r²SCAN", "program": "The DFT code and BoltzTraP2 26.3.1", "known_error": "In our tests on 28 metals, its plasma frequencies missed the measured ones by 13% in the median and were mostly too high, most of all in the magnets Fe and FeSn, at 1.7 and 2.6 times the measured."}, "notes": ["BoltzTraP2 interpolated the bands from 290 irreducible k-points. The sums over the Fermi surface are at 300 K, without spin–orbit coupling. The plasma frequency is Drude's, unscreened. All electrons are taken to have one mean free path λ, which isn't calculated. Correlations that make electrons heavier are left out."], "values": {"plasma_frequency_eV": 5.07, "rms_fermi_velocity_1e5_m_per_s": 7.06, "resistivity_times_mean_free_path_1e-16_ohm_m2": 14.2, "lowest_plasma_frequency_eV": 4.87, "highest_plasma_frequency_eV": 5.17, "resistivity_times_mean_free_path_along_best_axis_1e-16_ohm_m2": 13.8, "resistivity_times_mean_free_path_along_worst_axis_1e-16_ohm_m2": 15.2}, "structure": {"cell": {"a": 3.831, "c": 18.884}, "sites": [["Sc", "3a", 0, 0, 0], ["Hf", "3b", 0, 0, 0.5], ["As", "6c", 0, 0, 0.2495]], "relaxed_in": "r²SCAN", "starting_structure": "a calculated one from the Alexandria database"}, "ground_state": {"method": "r²SCAN", "program": "dft", "energy_above_hull_meV_per_atom": 11, "magnetic_order": "none"}, "notes_on_the_results": {"notes": ["The plasma frequency is 5.17 eV in the ab plane and 4.87 along c, with a root mean square of 5.07. On their own k-mesh, these sums have 0.40 states per eV and atom at the Fermi level.", "The resistivity times λ is 13.8 × 10⁻¹⁶ Ω m² in the ab plane and 15.2 along c, with a harmonic mean of 14.2."]}, "run_times": {"this_property": ["r²SCAN single point with band energies, 3 runs (4 atoms, 500 k-points): from 9 s (bands at 98 k-points) to 14 s (bands at 320 k-points) on 4 vCPUs (AMD EPYC), summing to 33 s.", "BoltzTraP2, band interpolation and Boltzmann transport, 2 runs (4 atoms, 6 bands): 11 s (98 irreducible k-points) and 13 s (290 irreducible k-points) on 4 vCPUs (AMD EPYC).", "Together these used 3.8 vCPU-minutes."]}}